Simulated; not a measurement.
{"formula": "C10H18O4Pb", "space_group": "P-1", "property": "Seebeck coefficient against doping and temperature", "of": {"carriers": "holes"}, "method": {"name": "Boltzmann equation at a constant relaxation time, on HSE06's bands with spin–orbit coupling, as our own script fitted them to its levels and r²SCAN's", "program": "The DFT code and BoltzTraP2 26.3.1", "known_error": "In our only tests with gaps over 1 eV in r²SCAN, on three oxides and TiCoSb, whose gaps reach 2.2 eV, it fell short of all 14 measured coefficients, typically by a third. Our checks add no k-points between the lines that a note describes, so a value can occasionally be off by several times what they show, above all where many bands cross near an edge, as in a supercell."}, "notes": ["Each mass is that of one parabolic band with as many holes and the same conductivity or Seebeck coefficient.", "While one sign of carrier conducts, the coefficient depends on how the relaxation time changes with energy, and not on its length. The second set of values has scattering in proportion to the density of states, which in doped crystals missed measurements by more, nearly always falling short, and sometimes had the wrong sign.", "The highest power factor is sought among the dopings of 10¹⁷ to 10²¹ per cm³ that give the coefficient the carriers' own sign, and leave the Fermi level within 0.5 eV of the gap.", "Doping only moves the Fermi level in the static crystal's bands, which is crude at 10²¹ per cm³. Phonon drag and polarons are left out, and whether the crystal can be so doped or so heated isn't calculated.", "The remaining notes are on the crystal's structure and ground state.", "The gap in r²SCAN+rVV10 is typically 20 to 30% too narrow, by our tests.", "With spin–orbit coupling a gap in r²SCAN+rVV10 is usually too narrow, so it needn't be nearer the real one than the gap without."], "caution": "Some of these results are doubtful; see the notes after them.", "structure": {"cell": {"a": 4.59, "b": 7.12, "c": 17.781, "alpha": 91.51, "beta": 95.51, "gamma": 90.38}, "sites": [["Pb", "2i", 0.2229, 0.2568, 0.0411], ["H", "2i", 0.0365, 0.7001, 0.4895], ["H", "2i", 0.0747, 0.1305, 0.3128], ["H", "2i", 0.1436, 0.13, 0.458], ["H", "2i", 0.1422, 0.8556, 0.2275], ["H", "2i", 0.2017, 0.3621, 0.3155], ["H", "2i", 0.2127, 0.5406, 0.6092], ["H", "2i", 0.1772, 0.863, 0.3721], ["H", "2i", 0.2631, 0.3662, 0.4616], ["H", "2i", 0.2683, 0.5365, 0.7553], ["H", "2i", 0.2633, 0.6212, 0.2295], ["H", "2i", 0.2662, 0.2658, 0.6966], ["H", "2i", 0.3354, 0.7743, 0.6114], ["H", "2i", 0.3214, 0.6346, 0.3769], ["H", "2i", 0.3278, 0.3011, 0.8445], ["H", "2i", 0.4102, 0.7617, 0.7552], ["H", "2i", 0.3996, 0.0363, 0.6993], ["H", "2i", 0.4185, 0.0584, 0.8413], ["H", "2i", 0.4818, 0.1757, 0.5761], ["C", "2i", 0.0024, 0.2766, 0.3155], ["C", "2i", 0.0687, 0.2755, 0.4587], ["C", "2i", 0.0786, 0.7268, 0.8281], ["C", "2i", 0.1381, 0.6866, 0.6114], ["C", "2i", 0.2034, 0.6842, 0.7544], ["C", "2i", 0.2829, 0.7668, 0.0883], ["C", "2i", 0.3378, 0.7678, 0.2295], ["C", "2i", 0.3797, 0.7829, 0.3727], ["C", "2i", 0.4679, 0.1838, 0.6982], ["C", "2i", 0.4925, 0.7989, 0.1582], ["O", "2i", 0.1741, 0.6056, 0.0742], ["O", "2i", 0.1779, 0.2098, 0.1728], ["O", "2i", 0.215, 0.9027, 0.0452], ["O", "2i", 0.2282, 0.6958, 0.8904]], "relaxed_in": "r²SCAN+rVV10", "starting_structure": "a measured one from the Crystallography Open Database"}, "values": {"net_doping_per_cm3": [1e+18, 1e+19, 1e+20, 1e+21], "seebeck_coefficient_microvolt_per_K": {"300 K": [650, 452, 252, 55], "600 K": [695, 497, 298, 96], "900 K": [718, 519, 320, 116]}, "seebeck_coefficient_with_scattering_by_density_of_states_microvolt_per_K": {"300 K": [656, 458, 259, 56], "600 K": [693, 494, 295, 81], "900 K": [708, 510, 310, 98]}, "seebeck_coefficient_by_axis_microvolt_per_K": {"best conducting": {"300 K": [652, 453, 254, 55], "600 K": [695, 497, 298, 94], "900 K": [717, 518, 319, 114]}, "second": {"300 K": [607, 408, 206, null], "600 K": [696, 498, 303, 163], "900 K": [756, 558, 362, 180]}, "third": {"300 K": [null, null, null, null], "600 K": [null, null, null, null], "900 K": [null, null, null, null]}}, "conductivity_over_relaxation_time_1e18_per_ohm_m_s": {"300 K": [0.0095, 0.095, 0.94, 7.7], "600 K": [0.008, 0.08, 0.79, 6.6], "900 K": [0.0066, 0.066, 0.65, 5.5]}, "conductivity_over_relaxation_time_by_axis_1e18_per_ohm_m_s": {"best conducting": {"300 K": [0.028, 0.28, 2.7, 23], "600 K": [0.023, 0.23, 2.3, 19], "900 K": [0.019, 0.19, 1.9, 16]}, "second": {"300 K": [0.0009, 0.0089, 0.084, null], "600 K": [0.0006, 0.006, 0.057, 0.48], "900 K": [0.00055, 0.0055, 0.054, 0.53]}, "third": {"300 K": [null, null, null, null], "600 K": [null, null, null, null], "900 K": [null, null, null, null]}}, "fermi_level_below_the_valence_band_top_eV": {"300 K": [-0.15, -0.09, -0.03, 0.08], "600 K": [-0.33, -0.21, -0.09, 0.07], "900 K": [-0.53, -0.35, -0.17, 0.05]}, "conductivity_mass_in_electron_masses": {"300 K": [3.0, 3.0, 3.0, 3.7], "600 K": [3.5, 3.5, 3.6, 4.3], "900 K": [4.3, 4.3, 4.3, 5.2]}, "seebeck_mass_in_electron_masses": {"300 K": [3.4, 3.4, 3.2, 1.9], "600 K": [2.4, 2.4, 2.3, 1.7], "900 K": [1.9, 1.9, 1.9, 1.4]}, "highest_power_factor_over_relaxation_time_1e10_W_per_m_K2_s": {"300 K": 6.8, "600 K": 9.3, "900 K": 9.7}, "doping_at_that_power_factor_per_cm3": {"300 K": 2e+20, "600 K": 4e+20, "900 K": 4e+20}, "seebeck_coefficient_at_that_power_factor_microvolt_per_K": {"300 K": 182, "600 K": 187, "900 K": 196}, "gap_of_these_bands_eV": 5.26}, "ground_state": {"method": "r²SCAN+rVV10", "program": "dft", "energy_above_hull_meV_per_atom": 60, "magnetic_order": "none"}, "notes_on_the_results": {"notes": ["The bands are r²SCAN's, corrected by a fit to HSE06's own levels at 36 k-points. Near the edges the fit misses a point that is left out of it by about 2 meV, on average.", "The bands have a gap of 5.26 eV, against a gap of 4.38 eV in r²SCAN with spin–orbit coupling.", "The sums count the calculated bands' states within 1.2 eV of the band edges, with BoltzTraP2's limit on the Fermi function's argument (fd._FD_XMAX) set to 60. For the second set, our script finds the mean squared velocity at each energy in bins of 0.005 meV, on up to eight randomly shifted k-meshes.", "BoltzTraP2 interpolated the bands from 1,668 k-points that symmetry leaves distinct, and misses further points near the edges by about 1 meV. The crystal's lattice planes lie up to 17.7 Å apart, so each k-point near a band edge was put on a line of 16 across the zone, at right angles to those planes. As a check, the sums were repeated with lines of half as many, and with a Fourier series that is smoother from one line to the next, each time with other random shifts. That changes the given tables of Seebeck coefficients and conductivities by 4% or less, with a coefficient's size taken as at least 86 μV/K and at most 500. The values along an axis are null wherever it conducts under 2% as well as the best, since the fit's errors of a few meV can exceed the bands' own dispersion along it.", "The values without an axis are for grains of all orientations side by side. In so low a symmetry the axes are the conductivity's principal ones, which are found anew at each doping and temperature. It can conduct under 5% as well along the second and along the third as it does at best, so the coefficient there is of little use.", "The remaining notes are on the crystal's structure and ground state.", "Its volume ends 5% smaller than in the measured structure from which it began. The calculation leaves out thermal and zero-point expansion."]}, "run_times": {"this_property": ["r²SCAN single point, 2 runs (66 atoms): 10 s (16 k-points) and 28 s (80 k-points) on 16 vCPUs (AMD EPYC).", "r²SCAN single point with band energies, 2 runs (66 atoms, 16 k-points): 23 s (bands at 45 k-points) and 29 s (bands at 67 k-points) on 16 vCPUs (AMD EPYC).", "r²SCAN+SOC single point with band energies, 6 runs (66 atoms, 16 k-points): from 29 s (bands at 6 k-points) to 3.8 min (bands at 57 k-points) on 16 vCPUs (Intel Xeon), summing to 9.7 min.", "Gaussian-process model of a hybrid's correction to the bands, 3 runs: 1 s each on 4 vCPUs (AMD EPYC), summing to 3 s.", "HSE06+SOC single point with band energies, 4 runs (66 atoms, 8 k-points, light settings): from 2.3 min to 4.1 min (both of those: bands at 6 k-points) on 32 vCPUs (Intel Xeon), summing to 13 min.", "r²SCAN+SOC single point with band energies, 20 runs (66 atoms, 16 k-points): from 89 s (bands at 75 k-points) to 4.5 min (bands at 74 k-points) on 16 vCPUs (Intel Xeon), summing to 47 min.", "BoltzTraP2, band interpolation and Boltzmann transport, 3 runs (66 atoms, 11 bands): from 17 s (836 irreducible k-points) to 99 s (1,668 irreducible k-points) on 4 vCPUs (AMD EPYC), summing to 3.4 min.", "Together these used 23 vCPU-hours."]}}